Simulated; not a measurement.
{"formula": "SrCu2SiP", "space_group": "I4mm", "property": "plasma frequency and Fermi velocity", "method": {"name": "r²SCAN", "program": "The DFT code and BoltzTraP2 26.3.1", "known_error": "In our tests on 28 metals, its plasma frequencies missed the measured ones by 13% in the median and were mostly too high, most of all in the magnets Fe and FeSn, at 1.7 and 2.6 times the measured."}, "notes": ["BoltzTraP2 interpolated the bands from 264 irreducible k-points. The sums over the Fermi surface are at 300 K, without spin–orbit coupling. The plasma frequency is Drude's, unscreened. All electrons are taken to have one mean free path λ, which isn't calculated. Correlations that make electrons heavier are left out."], "structure": {"cell": {"a": 4.128, "c": 9.894}, "sites": [["Sr", "2a", 0, 0, 0], ["Cu", "4b", 0, 0.5, 0.2486], ["Si", "2a", 0, 0, 0.3726], ["P", "2a", 0, 0, 0.6114]], "relaxed_in": "r²SCAN", "starting_structure": "a calculated one from the Open Quantum Materials Database"}, "values": {"plasma_frequency_eV": 4.52, "rms_fermi_velocity_1e5_m_per_s": 7.67, "resistivity_times_mean_free_path_1e-16_ohm_m2": 18.9, "lowest_plasma_frequency_eV": 4.11, "highest_plasma_frequency_eV": 4.72, "resistivity_times_mean_free_path_along_best_axis_1e-16_ohm_m2": 18.1, "resistivity_times_mean_free_path_along_worst_axis_1e-16_ohm_m2": 20.5}, "ground_state": {"method": "r²SCAN", "program": "dft", "energy_above_hull_meV_per_atom": 69, "magnetic_order": "none"}, "notes_on_the_results": {"notes": ["The plasma frequency is 4.72 eV in the ab plane and 4.11 along c, with a root mean square of 4.52. On their own k-mesh, these sums have 0.22 states per eV and atom at the Fermi level.", "The resistivity times λ is 18.1 × 10⁻¹⁶ Ω m² in the ab plane and 20.5 along c, with a harmonic mean of 18.9."]}, "run_times": {"this_property": ["r²SCAN single point with band energies, 3 runs (5 atoms, 512 k-points): from 11 s (bands at 89 k-points) to 27 s (bands at 320 k-points) on 4 vCPUs (AMD EPYC), summing to 58 s.", "BoltzTraP2, band interpolation and Boltzmann transport, 2 runs (5 atoms, 3 bands): 9 s (89 irreducible k-points) and 9 s (264 irreducible k-points) on 4 vCPUs (AMD EPYC).", "Together these used 5.1 vCPU-minutes."]}}